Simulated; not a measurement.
{"formula": "MnRuO4", "space_group": "I4_1md", "property": "a calculation that gave no result", "of": {"calculation": "the spins' linear response", "settings": {"transition": "Curie", "functional": "r2SCAN"}}, "method": {"name": "the spins' linear response, for the crystal as relaxed in r²SCAN+U (U = 1.7 eV on Mn)", "program": "dft"}, "notes": ["The remaining notes are on the crystal's structure and ground state.", "r²SCAN+U can choose the wrong magnetic order, or give one to a crystal that really has none."], "caution": "The crystal's structure or ground state is in some doubt; see the notes after the results.", "structure": {"cell": {"a": 6.367, "c": 5.952}, "sites": [["Mn", "4a", 0, 0, 0], ["Ru", "4a", 0, 0, 0.499], ["O", "8b", 0, 0.1946, 0.2414], ["O", "8b", 0, 0.196, 0.7529]], "relaxed_in": "r²SCAN+U (U = 1.7 eV on Mn)", "starting_structure": "a calculated one from the Alexandria database"}, "ground_state": {"method": "r²SCAN+U", "program": "dft", "energy_above_hull_meV_per_atom": 8, "magnetic_order": "ferrimagnetic", "kind_of_order_is_decided_in_this_method": false}, "notes_on_the_results": {"notes": ["The calculation in r²SCAN gave no ordering temperature. The response leaves out the U with which the crystal was relaxed. The response couldn't be completed, as happens where a moment dies on the finer mesh or the state is unstable, so there are no values.", "The remaining notes are on the crystal's structure and ground state.", "The magnetic order is undecided, since a last start reached a state below the one that is given, and no other orders were tried there.", "Relaxed from the opposed order's symmetrised structure and larger moments, the crystal reaches a state with opposed spins that lies 3.8 meV per Mn or Ru atom below the state that is given. That shifts atoms by up to 0.04 Å, and the gain includes any tilts or other moves that come with it.", "In its magnetic order, a distortion shifts atoms by up to 0.01 Å, which is averaged out in the structure that is given.", "The crystal comes out as a metal with its U, which suits insulators: a U favours moments, and an order of charges or orbitals that would open a gap can be missed.", "The ground state leaves out spin–orbit coupling, which is strong on Ru, and can change or remove the moments, and with them the order and any gap."]}, "run_times": {"this_calculation": ["r²SCAN single point (12 atoms, 108 k-points, spin-polarised, light settings): 33 s on 4 vCPUs (AMD EPYC).", "r²SCAN single point with exchange couplings, stopped by an error (12 atoms, 9×9×9 k-mesh, spin-polarised): 6.2 min on 16 vCPUs (AMD EPYC).", "Together these used 1.7 vCPU-hours."]}}